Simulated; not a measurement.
{"formula": "Y2MgCu2", "space_group": "Cmmm", "property": "orbital make-up of the electronic states", "method": {"name": "r²SCAN, with Löwdin's projections of the states", "program": "our DFT code", "known_error": "In our tests on 61 crystals, our DFT code and VASP agreed within 0.05 eV on a centre and 1 point on a share nine times in ten, but another choice of orbitals often changes a share by 10 to 60% of itself, and typically moves a centre by 0.1 eV, or by 0.3 for an early metal's d and 0.7 for a metal's p."}, "notes": ["Our DFT code projects the states on free atoms' orbitals, made orthogonal by Löwdin's method, and our own script averages over energy, so counts and shares are approximate.", "A shell's centre is the mean energy of the middle 80% of its filled states, over all its element's atoms, and its marks are the means around their 10% and 90% points. Its count includes its share of the bonds, so a formally empty shell has one too.", "Energies are from the Fermi level, and states are counted down to −12 eV, or −17 for Y 4d. A shell may have gaps between its marks, so its centre is a mean and needn't be a level. Weight in a distant band can pull a mark far out, and the centre too.", "Densities of states are of both spins, and are converged to about 5%, except beside narrow peaks and in dips. Those at the Fermi level are averaged over about 0.1 eV, so beside a steep edge they take in its tail.", "The rest of the states lies in shells that aren't named, such as most elements' outer s, or in no orbital, as between the atoms. Most metals' empty p shells aren't projected on, so their neighbours' counts and shares take in part of that weight.", "The d shell of Y is wide enough to take in part of the neighbours' states, so its weight in the filled states and at the Fermi level can be too high."], "structure": {"cell": {"a": 4.214, "b": 14.289, "c": 3.637}, "sites": [["Y", "4i", 0, 0.1378, 0], ["Mg", "2c", 0.5, 0, 0.5], ["Cu", "4j", 0, 0.2992, 0.5]], "relaxed_in": "r²SCAN", "starting_structure": "a calculated one from the Alexandria database"}, "values": {"filled_shells": {"Y 4d": {"electrons_per_atom": 2.3, "centre_eV": -1.79, "lower_mark_eV": -4.2, "upper_mark_eV": -0.2}, "Cu 3d": {"electrons_per_atom": 9.7, "centre_eV": -3.4, "lower_mark_eV": -4.0, "upper_mark_eV": -2.7}}, "states_at_the_fermi_level_per_eV_per_atom": 0.72, "mean_states_per_eV_per_atom_in_ranges_from_the_fermi_level": {"−1.5 to 0 eV": 0.56, "−0.3 to 0 eV": 0.72, "0 to 0.3 eV": 0.87, "0 to 1.5 eV": 0.7}, "shares_at_the_fermi_level_percent": {"Y 4d": 65, "Cu 3d": 3, "the rest": 32}, "states_at_the_fermi_level_per_eV_per_atom_of_its_element": {"Y 4d": 1.17, "Cu 3d": 0.059}}, "ground_state": {"method": "r²SCAN", "program": "our DFT code", "energy_above_hull_meV_per_atom": 0, "magnetic_order": "none"}, "notes_on_the_results": {"notes": ["Within 1.5 eV of the Fermi level the density of states, per eV and atom and averaged over about 0.1 eV, is highest (0.98) at +0.40 eV. It stays above half of that from −0.72 to +1.08 eV. Within 1.5 eV of the Fermi level it is lowest (0.35) at +1.30 eV."]}, "run_times": {"this_property": ["Our DFT code, r²SCAN single point with density of states (5 atoms, 810 k-points, 4,608-point k-mesh for the density of states): 19 s on 16 vCPUs (AMD EPYC)."]}}